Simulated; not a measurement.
{"step": "Si–Si + H₂ → Si–H + H–Si", "site": "a vacancy of O", "place": "0.9 Å into the amorphous SiO₂ from interface 1, amorphous Al₂O₃ under amorphous SiO₂", "stack": "amorphous Al₂O₃ on amorphous SiO₂", "series": ["the reactions of one O vacancy (at O124, a vacancy of O) in a stack of amorphous Al₂O₃ on amorphous SiO₂, by the reagent", "the step Si–Si + H₂ → Si–H + H–Si, at the O vacancy of amorphous SiO₂ in a stack of amorphous Al₂O₃ on amorphous SiO₂, by its depth at interface 1, amorphous Al₂O₃ under amorphous SiO₂"], "model": "The clean cell has 235 atoms and is 11.0 × 11.0 Å in the plane. It repeats 11 Å of amorphous Al₂O₃ and 13 Å of amorphous SiO₂, with no vacuum. The periodic stack has 11 Å of amorphous Al₂O₃ and 13 Å of amorphous SiO₂, with two abrupt interfaces and no hydrogen. Both glasses were melted and quenched together, with walls to keep their cations from mixing, on the learned potential NEP89, and then annealed on the learned potential PET-MAD, while a restraint kept the layers from polarising along the normal. This one was chosen from 8 that r²SCAN relaxed, by their energies, gaps, built-in fields and odd coordinations. r²SCAN aged it by keeping whichever of 140 local disturbances lowered it, and relaxed its atoms and its period at a fixed area. It is one model of many possible local structures.", "method": "Plane-wave PAW DFT in our DFT code, with waves that fade out about a cutoff of 510 eV and end at 561, the one k-point (¼, ¼, ¼) and 0.01 eV of Gaussian smearing. A model of springs sketched routes for this step, with its possible partners and the sides from which they meet. A learned potential followed those, and proposed 2 routes. The meta-GGA r²SCAN took a single point at each one's top, and relaxed the ends of the lowest 1, with all atoms free in a fixed lattice. It ran a climbing-image nudged elastic band of five inner images on 1 of them. The screened hybrid HSE06 then relaxed that route's ends and band again. The values in the double range-separated hybrid HISS are single points on HSE06's structures. The values in r²SCAN+rVV10 and the GGA RPBE are single points on r²SCAN's structures. The periodic images of each stage's fitted dipole are removed by this study's own model of layered dielectrics. Every functional's start, top and end were solved with a search for lower electronic states. This is one step at one site of one model, and another mechanism can be lower. The energies have no vibrations, tunnelling or temperature.", "known_errors": "Against 10 measured activation energies of H₂'s reaction with dangling bonds and of the H's loss, with zero-point terms, HSE06 was 0.35 eV off on average (16% of their size). That missed our marks, but beat predicting no change between like cases. The others' mean misses were: HISS 0.36 eV (17%), r²SCAN 0.39 eV (18%). At the Si and Ge of a channel, its barriers counted from H₂ in the gas were on average 0.33 eV too low (21%), and its energies to free an H atom 0.48 eV too high (18%). Some of the measured barriers count from H₂ dissolved in the oxide, which could move that first error by 0.1 eV (6%) either way. Those are all in Si, SiGe, SiC or SiO₂, and no other material's, passivant's or step's energy was checked. In 162 cases drawn at random, a wider search from another seed found a top over 0.1 eV lower in r²SCAN for 11, by up to 1.05 eV (65% of its barrier). In 124 cases, VASP's r²SCAN barrier on the same structures differed by 0.01 eV on average (0.9%). A site alone was relaxed once from the clean stack's structure, with no search for lower forms. ", "conventions": "The reaction energy is the end's less the start's. Each is this route's own local minimum, with the reactants or the products side by side, and their lowest form can lie well under it. Atoms keep their numbers in the clean stack, but for added ones and the site's own H, which follow those, and z runs across the layers. Each near atom is given in one periodic image, so a bond may cross the cell's edge. An IAO charge is an atom's charge in our DFT code's intrinsic atomic orbitals.", "bonds_in_HSE06": {"broken": ["Si156–Si162", "H236–H237"], "formed": ["Si156–H237", "Si162–H236"]}, "barrier_eV": {"HSE06": 2.69, "HISS": 2.85, "r²SCAN": 2.65, "r²SCAN+rVV10": 2.65, "RPBE": 2.66}, "reverse_barrier_eV": {"HSE06": 1.83, "HISS": 2.02, "r²SCAN": 1.78, "r²SCAN+rVV10": 1.77, "RPBE": 1.66}, "reaction_energy_eV": {"HSE06": 0.86, "HISS": 0.83, "r²SCAN": 0.86, "r²SCAN+rVV10": 0.88, "RPBE": 1.0}, "eV over the neutral site alone and H₂ in the gas": {"start": {"HSE06": 0.05, "HISS": 0.02, "r²SCAN": -0.01, "r²SCAN+rVV10": -0.1, "RPBE": 0.2}, "top": {"HSE06": 2.74, "HISS": 2.87, "r²SCAN": 2.64, "r²SCAN+rVV10": 2.56, "RPBE": 2.85}, "end": {"HSE06": 0.91, "HISS": 0.86, "r²SCAN": 0.86, "r²SCAN+rVV10": 0.78, "RPBE": 1.19}}, "agreement_of_the_functionals": {"spread_of_the_barrier": "0.20 eV, or 7% of HSE06's barrier", "all_give_the_reaction_energy_one_sign": true}, "paths": {"HSE06": {"distance_along_it_angstrom": [0.0, 1.24, 2.43, 3.7, 4.83, 5.88, 6.88], "uncorrected_energy_eV": [0.0, 0.06, 0.31, 0.88, 2.69, 0.99, 0.86], "lengths_angstrom": {"Si156–Si162": [2.32, 2.32, 2.32, 2.34, 2.58, 3.11, 3.3], "Si156–H237": [3.45, 2.89, 2.59, 2.33, 1.66, 1.46, 1.44], "Si162–H236": [4.34, 3.49, 2.8, 2.46, 1.86, 1.44, 1.44], "H236–H237": [0.74, 0.74, 0.74, 0.74, 1.07, 1.69, 1.72]}}, "r²SCAN": {"distance_along_it_angstrom": [0.0, 1.18, 2.47, 3.49, 4.66, 5.72, 6.87], "uncorrected_energy_eV": [0.0, 0.09, 0.37, 0.85, 2.65, 1.0, 0.86], "lengths_angstrom": {"Si156–Si162": [2.32, 2.32, 2.32, 2.34, 2.58, 3.13, 3.32], "Si156–H237": [3.34, 3.02, 2.58, 2.38, 1.67, 1.46, 1.43], "Si162–H236": [4.22, 3.19, 2.73, 2.45, 1.86, 1.44, 1.44], "H236–H237": [0.74, 0.74, 0.74, 0.74, 1.08, 1.69, 1.72]}}}, "hydrogen's_vibrations_in_r²SCAN": {"moving_atoms_with_all_others_held": ["H236", "H237"], "harmonic_modes_per_cm": {"start": [117, 155, 184, 332, 400, 4411], "top": ["1254i", 580, 1129, 1211, 1736, 2060], "end": [742, 790, 860, 1096, 2406, 2481], "H₂ in the gas": [4437]}, "zero_point_energy_to_add_eV": {"barrier": {"H": 0.069, "D": 0.049}, "top_over_H₂_in_the_gas": {"H": 0.14, "D": 0.1}, "reverse_barrier": {"H": -0.103, "D": -0.073}, "reaction_energy": {"H": 0.172, "D": 0.122}}}, "rates": {"about": "Estimates as (kT/h) exp(−barrier/kT), with any zero-point term above, and with no entropy or tunnelling. They are for atoms that already lie as at that end, so the supply of a reactant isn't in them. A barrier under 0.15 eV has none, nor has a path with no top between its ends, or an end that is held or that lies over a dip. The isotope ratio is from the harmonic partition functions of the modes above. An error of 0.1 eV is a factor of 18 at 125 °C, and of 6 at 400 °C.", "forward at 125 °C": {"log10_per_second": {"HSE06": -22.0, "HISS": -24.0, "r²SCAN": -21.5, "r²SCAN+rVV10": -21.5, "RPBE": -21.6}, "spread_in_decades": 2.5, "rate_over_that_with_D_for_every_moving_H": 1.5}, "forward at 400 °C": {"log10_per_second": {"HSE06": -7.5, "HISS": -8.7, "r²SCAN": -7.2, "r²SCAN+rVV10": -7.2, "RPBE": -7.3}, "spread_in_decades": 1.5, "rate_over_that_with_D_for_every_moving_H": 1.8}, "reverse at 125 °C": {"log10_per_second": {"HSE06": -8.9, "HISS": -11.3, "r²SCAN": -8.3, "r²SCAN+rVV10": -8.2, "RPBE": -6.8}, "spread_in_decades": 4.5, "rate_over_that_with_D_for_every_moving_H": 2.6}, "reverse at 400 °C": {"log10_per_second": {"HSE06": 0.2, "HISS": -1.2, "r²SCAN": 0.6, "r²SCAN+rVV10": 0.7, "RPBE": 1.5}, "spread_in_decades": 2.7, "rate_over_that_with_D_for_every_moving_H": 1.9}}, "electrons_in_HSE06": {"gap of amorphous Al₂O₃, eV": 5.44, "start": {"iao_charges": {"H236": 0.01, "H237": -0.01, "Si156": 1.36, "Si162": 1.41}, "localised orbitals over the valence edge of amorphous Al₂O₃": [{"eV": 0.58, "spin": "both", "filling": 1.0, "largest_shares": {"Si156": 0.24, "Si162": 0.22, "O54": 0.1, "O57": 0.09}}]}, "top": {"iao_charges": {"H236": 0.06, "H237": -0.14, "Si156": 1.49, "Si162": 1.37}, "localised orbitals over the valence edge of amorphous Al₂O₃": [{"eV": 2.4, "spin": "both", "filling": 1.0, "largest_shares": {"H237": 0.28, "Si162": 0.17, "H236": 0.16, "Si156": 0.06}}, {"eV": 7.71, "spin": "both", "filling": 0.0, "largest_shares": {"H236": 0.09, "Si156": 0.08, "Si162": 0.04, "O80": 0.03}}]}, "end": {"iao_charges": {"H236": -0.18, "H237": -0.14, "Si156": 1.53, "Si162": 1.56}, "localised orbitals over the valence edge of amorphous Al₂O₃": [{"eV": 0.65, "spin": "both", "filling": 1.0, "largest_shares": {"H237": 0.23, "H236": 0.2, "O80": 0.1, "O55": 0.1}}]}}, "ends_in_HSE06": {"start": [{"atom": "H236", "bonds_angstrom": {"H237": 0.744}}, {"atom": "H237", "bonds_angstrom": {"H236": 0.744}}, {"atom": "Si156", "bonds_angstrom": {"O55": 1.619, "O166": 1.634, "O54": 1.635, "Si162": 2.316}, "bond_angles_degrees": [99.6, 102.4, 102.9, 105.4, 110.3, 133.5]}, {"atom": "Si162", "bonds_angstrom": {"O57": 1.614, "O80": 1.627, "O224": 1.668, "Si156": 2.316}, "bond_angles_degrees": [93.0, 103.7, 104.8, 105.1, 116.9, 128.2]}], "end": [{"atom": "H236", "bonds_angstrom": {"Si162": 1.443}}, {"atom": "H237", "bonds_angstrom": {"Si156": 1.435}}, {"atom": "Si156", "bonds_angstrom": {"H237": 1.435, "O55": 1.607, "O54": 1.621, "O166": 1.625}, "bond_angles_degrees": [102.5, 102.9, 107.2, 111.4, 111.5, 120.0]}, {"atom": "Si162", "bonds_angstrom": {"H236": 1.443, "O57": 1.603, "O80": 1.633, "O224": 1.661}, "bond_angles_degrees": [100.5, 104.6, 106.5, 108.1, 110.6, 125.5]}]}, "near_atoms_in_HSE06_angstrom": {"start": {"H237": [-1.84, -0.47, 1.23], "H236": [-2.47, -0.1, 1.14], "Si156": [-0.14, -0.31, -1.78], "O55": [0.51, -1.3, -0.67], "O166": [-1.71, -0.78, -1.78], "O61": [0.44, 0.71, 2.32], "O66": [2.27, 1.61, 0.6], "O121": [2.54, 0.3, -1.64], "Si162": [-0.29, 1.99, -1.98], "O54": [0.42, -0.68, -3.27], "Si136": [1.42, -2.61, -0.82], "O80": [-0.75, 3.07, -0.85], "Si150": [3.29, 1.23, -0.58], "Si164": [-2.89, -1.81, -1.51], "Si138": [-0.52, 0.79, 3.63], "O224": [-1.6, 1.91, -3.0], "O222": [-2.43, 2.96, 1.15], "O57": [0.95, 2.4, -2.92], "O235": [-1.15, -0.72, 3.84], "O219": [2.61, -2.35, -1.94], "Si131": [-2.25, 3.53, -0.35], "O78": [-1.56, 2.0, 3.43], "O203": [-4.04, -0.9, -0.82], "O171": [-3.34, 2.95, -1.36], "Al2": [-0.38, -0.74, -4.81], "Al11": [2.32, 2.08, -3.88], "Al4": [-3.5, 2.17, -2.93], "Al13": [-1.6, 2.22, -4.72], "O128": [0.16, 5.16, -3.21]}, "top, those over 0.1 Å from the start": {"H237": [0.0, 0.0, 0.0], "H236": [-0.03, 0.81, -0.7], "Si156": [-0.16, -0.47, -1.58], "O55": [0.26, -1.91, -0.98], "O166": [-1.79, -0.63, -1.59], "O121": [2.38, 0.12, -1.5], "O54": [0.31, -0.59, -3.16], "Si136": [1.45, -2.92, -0.88], "O80": [-0.76, 3.2, -0.96], "Si150": [3.18, 1.16, -0.57], "O57": [0.92, 2.39, -3.02], "O219": [2.62, -2.46, -1.95], "O203": [-4.11, -0.91, -0.75], "O128": [0.2, 4.99, -3.35]}, "end, those over 0.1 Å from the start": {"H237": [0.47, -0.02, -0.59], "H236": [-0.27, 1.5, -0.88], "Si156": [-0.17, -0.81, -1.61], "O55": [0.06, -2.31, -1.08], "O166": [-1.78, -0.65, -1.57], "O121": [2.56, 0.18, -1.56], "Si162": [-0.35, 2.47, -1.95], "O54": [0.29, -0.65, -3.15], "Si136": [1.43, -3.07, -0.92], "O80": [-0.88, 3.78, -1.13], "Si164": [-2.93, -1.75, -1.41], "O224": [-1.59, 2.02, -2.97], "O222": [-2.25, 2.96, 1.09], "O219": [2.55, -2.44, -1.96], "Si131": [-2.33, 3.73, -0.34], "O203": [-4.12, -0.89, -0.75], "O128": [0.27, 4.91, -3.47]}}, "run_times": ["r²SCAN relaxation in our DFT code (235 atoms): 40 s on 16 vCPUs (AMD EPYC).", "r²SCAN single point with a search for lower states in our DFT code, 5 runs (234 to 236 atoms): 67 to 213 s each on 16 vCPUs (AMD EPYC, Intel Xeon).", "sketches of the reaction's routes from a model of springs: 5 s on 2 vCPUs (Intel Xeon).", "searches for saddles and their ends with a learned potential, and not DFT (236 atoms): 31 s on one shared H100.", "r²SCAN single point in our DFT code, 2 runs (236 atoms): 46 to 60 s each on 16 vCPUs (Intel Xeon 6975P-C).", "r²SCAN relaxation of a reaction's end in our DFT code, 3 runs (234 to 236 atoms): 56 to 71 s each on 16 vCPUs (AMD EPYC, Intel Xeon).", "r²SCAN elastic band in our DFT code (236 atoms): 1,829 s on 16 vCPUs (Intel Xeon).", "HSE06 relaxation in our DFT code (235 atoms): 16 s on one H200.", "HSE06 single point with a search for lower states in our DFT code (235 atoms): 25 s on one H200.", "HSE06 relaxation of a reaction's end in our DFT code, 2 runs (236 atoms): 306 to 349 s each on 16 vCPUs (AMD EPYC, Intel Xeon).", "HSE06 elastic band in our DFT code (236 atoms): 92 s on one H100.", "HSE06 single point with a search for lower states in our DFT code, 4 runs (234 to 236 atoms): 24 to 26 s each on one H100.", "HSE06 relaxation of a reaction's end in our DFT code (234 atoms): 12 s on one H100.", "HISS single point with a search for lower states in our DFT code, 4 runs (234 to 236 atoms): 38 to 41 s each on one H100.", "HISS single point with a search for lower states in our DFT code (235 atoms): 36 s on one H200.", "RPBE single point with a search for lower states in our DFT code, 5 runs (234 to 236 atoms): 46 to 105 s each on 16 vCPUs (AMD EPYC, Intel Xeon).", "r²SCAN+rVV10 single point with a search for lower states in our DFT code, 5 runs (234 to 236 atoms): 76 to 146 s each on 16 vCPUs (AMD EPYC, Intel Xeon, Intel Xeon 6975P-C).", "r²SCAN displacements of hydrogen in our DFT code, 3 runs (236 atoms): 162 to 474 s each on 16 vCPUs (AMD EPYC, Intel Xeon)."]}